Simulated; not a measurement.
{"formula": "CuCrZrS4", "space_group": "Cm", "property": "Bader charges", "method": {"name": "r²SCAN, with Bader's analysis of the density", "program": "our DFT code", "known_error": "In our tests on over 100 crystals, our DFT code's and VASP's mean charges of an element differed by 0.01 e in the median, and by about 0.3 e at most, in perchlorates, where our DFT code's match a calculation with all the electrons."}, "notes": ["Sites are numbered by element in the order of the structure's list, and are given only where an element's atoms differ by 0.05 e or more.", "A Bader charge is not an oxidation state: in a salt it's usually smaller, and in an alloy it also counts how the atoms share the space.", "Our own script averages the atoms' charges, and gives any maximum of the density on a bond between two like atoms of a non-metal or metalloid to those atoms.", "The remaining notes are on the crystal's structure and ground state.", "r²SCAN can choose the wrong magnetic order, or give one to a crystal that really has none."], "caution": "The crystal's structure or ground state is in some doubt; see the notes after the results.", "structure": {"cell": {"a": 16.245, "b": 3.599, "c": 6.189, "beta": 130.21}, "sites": [["Cu", "2a", 0, 0, 0], ["Cr", "2a", 0.2179, 0, 0.3703], ["Zr", "2a", 0.712, 0, 0.8662], ["S", "2a", 0.0973, 0, 0.4848], ["S", "2a", 0.3265, 0, 0.2308], ["S", "2a", 0.5959, 0, 0.0099], ["S", "2a", 0.8229, 0, 0.698]], "relaxed_in": "r²SCAN", "starting_structure": "a calculated one from the Materials Project"}, "values": {"mean_charges_e": {"Cu": 0.59, "Cr": 1.38, "Zr": 2.19, "S": -1.04}, "charges_of_unlike_sites_e": {"S1": -1.07, "S2": -1.05, "S3": -1.04, "S4": -1.0}, "mean_basin_volumes_Å3": {"Cu": 14.2, "Cr": 9.8, "Zr": 12.3, "S": 25.5}}, "ground_state": {"method": "r²SCAN", "program": "our DFT code", "energy_above_hull_meV_per_atom": 52, "magnetic_order": "antiferromagnetic"}, "notes_on_the_results": {"notes": ["The remaining notes are on the crystal's structure and ground state.", "The crystal's relaxation moved far from the starting structure.", "The crystal lies 52 meV per atom above another structure of this formula, one from the Materials Project in space group Imma.", "Without a U, the gap in r²SCAN of a compound with moments on an open d shell can be several times too narrow."]}, "run_times": {"this_property": ["Our DFT code, r²SCAN single point with Bader charges (14 atoms, 144 k-points, spin-polarised): 31 s on 16 vCPUs (Intel Xeon)."]}}